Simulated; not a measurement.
{"material": "amorphous Sb₂₀Ag₁₅Ge₁₅Se₅₀", "nominal_atomic_percent": {"Ag": 15.0, "Ge": 15.0, "Sb": 20.0, "Se": 50.0}, "how_its_cells_were_made": "The learned potential PET-MAD-S 1.6 cooled 6 melts of about 100 atoms (starting temperature 1100 to 1200 K) at 8.6 to 9.4 K/ps, under 1 GPa and with its pressure corrected to DFT's, to 45% of their starting temperature, and then to 300 K in a few ps. VASP, in r²SCAN+rVV10 without spin, then relaxed each glass's atoms and volume at 0 K. The melts were cooled under a load, which was chosen to bring six trial glasses near their measured densities. So fast a quench leaves more disorder than a real glass has, and the composition may really crystallise or unmix.", "cell": "Number 2 of 6. One cell's values scatter about the glass's.", "atoms_in_the_cell": {"Ag": 15, "Ge": 15, "Sb": 21, "Se": 51}, "structure": {"method": "A learned potential's quench, last relaxed in r²SCAN+rVV10 by our DFT code.", "cubic_cell_side_angstrom": 13.93, "positions_angstrom": {"Ag": [[4.28, 9.63, 1.62], [9.49, 2.35, 13.81], [13.24, 8.51, 7.55], [3.55, 6.57, 0.46], [1.76, 10.19, 0.25], [2.45, 13.0, 11.34], [0.7, 12.96, 3.04], [11.3, 12.39, 9.08], [11.98, 2.0, 6.46], [4.14, 11.54, 13.2], [4.0, 8.6, 4.3], [9.79, 13.89, 12.02], [10.24, 9.99, 11.6], [10.19, 8.34, 3.29], [10.54, 6.44, 7.28]], "Ge": [[5.39, 6.53, 10.7], [1.19, 0.92, 7.32], [5.41, 2.37, 0.87], [12.31, 2.14, 2.33], [6.77, 13.07, 10.65], [2.49, 0.85, 2.72], [6.84, 7.39, 0.29], [8.63, 7.02, 8.92], [13.17, 11.89, 12.4], [2.98, 9.37, 10.21], [12.51, 3.81, 11.43], [0.53, 1.41, 9.78], [9.91, 6.03, 13.21], [13.43, 8.95, 13.92], [8.72, 11.47, 5.67]], "Sb": [[4.34, 2.64, 9.04], [7.5, 3.72, 3.46], [0.14, 5.99, 10.99], [6.37, 8.7, 11.9], [5.99, 2.95, 12.25], [7.1, 3.44, 6.34], [2.61, 11.51, 7.55], [8.4, 10.95, 1.72], [13.74, 5.74, 2.57], [0.58, 9.13, 4.34], [10.15, 13.47, 2.92], [9.9, 5.57, 3.34], [1.25, 4.88, 7.03], [7.02, 11.14, 7.78], [5.18, 12.57, 3.96], [4.53, 4.0, 2.87], [4.89, 6.94, 6.54], [9.27, 1.51, 9.22], [11.5, 11.31, 5.92], [1.8, 3.44, 13.67], [13.92, 10.01, 10.55]], "Se": [[1.75, 9.11, 6.88], [6.76, 0.65, 8.75], [13.02, 6.11, 8.63], [3.83, 0.57, 0.69], [6.76, 8.6, 8.32], [7.6, 1.67, 1.75], [12.2, 11.82, 3.34], [8.93, 8.56, 0.74], [7.37, 0.11, 12.7], [3.53, 7.08, 9.24], [9.39, 3.58, 7.56], [0.81, 12.2, 9.37], [1.11, 12.71, 13.62], [11.26, 8.74, 5.73], [0.5, 2.67, 5.75], [11.31, 4.43, 1.45], [7.42, 13.45, 4.93], [2.18, 10.63, 2.9], [12.33, 2.6, 9.36], [10.6, 1.77, 4.12], [12.6, 8.08, 2.16], [1.82, 3.63, 9.32], [7.25, 5.98, 5.7], [11.6, 10.69, 13.75], [6.95, 5.26, 9.45], [11.52, 5.08, 5.19], [11.23, 0.45, 0.75], [8.54, 11.58, 10.02], [1.02, 12.86, 5.91], [3.91, 1.52, 11.35], [4.27, 5.04, 12.2], [13.44, 2.35, 13.13], [4.78, 11.8, 10.61], [3.43, 8.81, 12.58], [8.06, 9.8, 4.01], [8.85, 7.74, 11.3], [12.17, 13.66, 11.23], [5.35, 7.32, 2.14], [3.94, 4.57, 6.32], [4.21, 1.8, 4.22], [1.89, 6.9, 4.04], [3.59, 0.69, 7.51], [7.67, 5.16, 0.13], [1.04, 5.95, 0.2], [12.37, 7.67, 12.08], [4.97, 10.63, 5.61], [10.33, 0.1, 7.38], [10.13, 3.98, 11.78], [5.92, 11.7, 1.4], [1.67, 3.18, 2.31], [11.7, 9.87, 9.27]]}}, "density": {"method": "The volume that VASP's r²SCAN+rVV10 gave after the learned potential's quench.", "known_error": "It was about 4% under the measured density in 32 chalcogenide glasses and films.", "g_per_cm3": 5.71}, "thermal_conductivity": {"method": "Calculated by the harmonic theory of Allen and Feldman, in r²SCAN+rVV10 without spin, by our plane-wave PAW DFT code. That relaxed the cell's atoms again at its volume, to 0.003 eV/Å, and found its force constants by perturbation theory, at 420 eV and Γ. They were interpolated to 4×4×4 wavevectors, with the long-ranged forces of the Born charges. A mode's diffusivity sums its couplings to the others by the heat flux, and we gave that sum's delta function a Gaussian's standard deviation of 0.34 meV, which is four spacings of the lower half of the modes. The modes have Bose–Einstein statistics, and the structure is frozen at every temperature. Anharmonicity, the long free paths of sound waves, any electrons' heat and a film's interfaces are left out.", "known_error": "It usually reads low, and it failed its check on changes. For about 35 chalcogenide glasses and films at room temperature, it gave a median of about 0.75 of the measured value, and 0.6 to 1.15 for eight in ten. Most bulk selenides read about 0.7, as did Ge₂Sb₂Te₅, the best-measured film, while one laboratory's films and two Te-rich glasses mostly read high. It followed the changes among bulk Ge–Ga–Se glasses, but among like tellurides it did worse than assuming none. Other temperatures are unchecked, and many such glasses soften or crystallise below 600 K.", "at_300_k_w_per_m_k": 0.189, "along_x_y_and_z_at_300_k_w_per_m_k": [0.195, 0.183, 0.189], "by_temperature_w_per_m_k": {"100 K": 0.17, "150 K": 0.181, "200 K": 0.186, "250 K": 0.188, "300 K": 0.189, "400 K": 0.191, "500 K": 0.191, "600 K": 0.191}}, "dielectric_response": {"method": "Perturbation theory in r²SCAN+rVV10 by our DFT code, on one shifted k-point, with the ions' part from the harmonic modes at Γ. One soft mode can dominate that part in a cell.", "known_error": "These weren't checked against measurements, and defect levels in a quenched cell's gap can inflate them. In 99 chalcogenide cells the electronic constant was a median 6% above that of a method in VASP, and the static one 9%. In this cell, the program warned that the k-points may be too few for this response.", "electronic_dielectric_constant": 12.7, "static_dielectric_constant": 27.2, "mean_born_charges_e": {"Ag": 1.13, "Ge": 2.32, "Sb": 2.94, "Se": -2.22}}, "run_times": ["r²SCAN+rVV10 relaxation, perturbation theory with a field and Allen–Feldman sums in our DFT code (102 atoms): 3,201 s on 16 vCPUs (AMD EPYC)."]}